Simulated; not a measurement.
{"material": "amorphous SiO₂/largely crystalline HfO₂ with an oxide layer of 50% La and 50% Sm", "family": "dipole layers between amorphous silica and largely crystalline hafnia", "design": {"dopant": "La", "codopant": "Sm", "share": 50}, "added_cations_1e14_per_cm2": {"La": 3.63, "Sm": 3.63}, "method": "Learned potentials made this structure. NEP89 quenched the two films, and PET-MAD relaxed them, and then, with every mass set to 25 u, melted the middle of the stack at 5000 K, held it at 3200 K for 4.5 ps, cooled it to 1400 K in 9 ps and then to 100 K, and relaxed it. r²SCAN in our DFT code at 500 eV (PAW, Γ point, dipole correction) then relaxed it for up to 12 steps, towards 0.12 eV/Å. Atoms tagged 0 stayed where the potentials put them, and those tagged 2 moved as one body. The undoped stacks' and crystalline oxides' values were calculated beforehand in our DFT code, with the same PAW files. A threshold shift is the vacuum step of a blank, which is the same stack with a layer of HfO₂, less this stack's. The learned potential is poor for open 4f shells, so it melted Y in place of Sm, and only the DFT relaxation tells the two apart. There Sm is trivalent, with its 4f electrons held in the core, so their levels are left out of the gap.", "check_against_measurements": "This method missed its check: for six elements, differences between mean shifts were 0.32 V off, where 0.25 was allowed and predicting no change gives 0.44. That supports a large change's direction, and not its size. The other quantities are unchecked. No measured shift was compared for Sm.", "limits": "There is no silicon channel, gate metal or fixed charge, and the layer was put at the interface by hand. The potentials have no explicit long-range electrostatics. PET-MAD's energies favour large dipoles more than r²SCAN's do, so it probably exaggerates differences between layers. The slab's free faces can set its gap. The melt's height is fixed by an assumed volume for each oxide, which the added thickness mostly repeats.", "note": "This is one small glass. Its step scatters from glass to glass by 0.6 to 1.2 V, depending on the layer, so only the mean of many is a prediction. A state's shares are as our DFT code divides it among the atoms, and another division would give other shares.", "caution": "Some of these results are doubtful; see the notes after them.", "zero_of_the_shifts": "The blank only adds HfO₂ to HfO₂, which should shift nothing, yet its vacuum step lies 0.26 ± 0.05 V from that of the stack with no layer, for an unknown cause. So the zero of these shifts is unsure by about that much, and those from the blank were mostly more negative than the measured ones.", "threshold_shift_of_all_cells_V": {"mean": -0.546, "standard_error": 0.072, "cells": 128, "mean_from_the_stack_with_no_layer": -0.282}, "r2SCAN": {"vacuum_step_hafnia_less_silica_eV": -1.089, "slab_gap_eV": 4.222, "highest_filled_state_shares": {"O": 0.95, "Si": 0.0, "Hf": 0.03, "La": 0.01, "Sm": 0.0}, "lowest_empty_state_shares": {"O": 0.56, "Si": 0.03, "Hf": 0.3, "La": 0.06, "Sm": 0.05}, "threshold_shift_V": -0.773, "largest_force_left_eV_per_angstrom": 0.119, "dopants": {"La": {"effective_coordination_number": 5.68, "oxygen_bond_angstrom": 2.467, "share_of_its_oxygens_on_Si": 0.13, "share_of_its_oxygens_on_Hf": 0.83}, "Sm": {"effective_coordination_number": 5.67, "oxygen_bond_angstrom": 2.321, "share_of_its_oxygens_on_Si": 0.35, "share_of_its_oxygens_on_Hf": 0.65}}, "Si_O_Si_bridges": 45, "oxygens_on_one_Si": 7, "O_O_bonds": 0}, "structure_from_the_learned_potentials": {"cell_angstrom": [10.5, 10.5, 29.0], "elements": "O O O O Si O Si O O O O O Si O O Si Si Si O Si Si O O O Si O Si O O Si O O O Si O O O O O Si Si O O Si O O O O O Si Si O O O O O O Si Si O Si O O O Si Si O O Si O O Si O Hf Hf O O O O O O O O O O O O Hf O O Hf Hf O O O Hf Hf O O Hf O Hf Hf O Hf Hf Hf Hf O O Hf O Hf O O O O O O O O O O Hf O O O O Hf Hf Hf Hf O O O O Hf O Hf O O Hf O O La Sm O O O O La O Sm La O O Sm O Sm O O La O O", "tags": "01001111001000010100011011110001001000001110110010001011111100011010110121211222221112211222122211121112112111222212111121112122211212222221211111111111111111111111", "positions_angstrom": [[7.958, 3.794, 7.465], [6.172, 8.47, 9.835], [5.118, 6.359, 5.165], [9.864, 5.05, 5.914], [2.895, 9.73, 9.421], [0.668, 2.822, 9.488], [3.017, 3.768, 11.159], [8.336, 6.593, 17.851], [9.252, 0.925, 7.616], [0.346, 1.408, 5.483], [6.443, 3.567, 9.535], [6.62, 9.999, 7.479], [1.799, 3.466, 8.427], [5.679, 4.941, 7.254], [5.818, 0.955, 5.306], [2.73, 9.068, 12.317], [1.825, 1.175, 6.161], [6.727, 7.18, 10.634], [1.164, 7.209, 6.372], [4.845, 2.131, 5.856], [5.746, 4.946, 5.621], [5.773, 5.866, 10.595], [3.433, 10.283, 13.1], [1.703, 10.051, 6.166], [0.914, 1.489, 10.421], [2.968, 7.674, 13.135], [6.232, 7.455, 13.66], [5.62, 8.811, 14.23], [5.318, 7.782, 7.494], [0.31, 5.913, 6.946], [3.46, 8.271, 5.82], [1.987, 2.59, 11.662], [8.858, 8.914, 8.645], [5.643, 9.071, 8.428], [3.148, 8.817, 10.762], [2.117, 8.838, 8.245], [7.311, 4.863, 5.156], [4.976, 3.59, 5.104], [1.847, 2.175, 7.449], [2.095, 8.552, 6.646], [9.378, 7.489, 9.218], [1.107, 9.21, 12.339], [8.116, 0.495, 10.021], [9.296, 1.217, 5.987], [7.376, 6.989, 14.781], [2.953, 3.93, 9.508], [4.357, 10.012, 8.746], [9.771, 6.56, 7.971], [8.153, 6.769, 10.006], [6.4, 3.652, 7.938], [5.002, 7.804, 5.894], [8.697, 2.614, 5.411], [0.071, 7.692, 10.308], [8.28, 0.032, 5.437], [0.097, 0.177, 9.657], [9.142, 9.287, 11.843], [4.632, 3.554, 11.446], [9.19, 10.489, 8.897], [8.777, 0.327, 11.5], [2.859, 5.167, 12.082], [6.719, 10.214, 5.842], [3.318, 1.574, 5.583], [5.481, 2.404, 7.367], [10.088, 1.424, 11.672], [10.393, 8.254, 11.829], [8.514, 4.124, 5.968], [2.355, 0.659, 10.026], [6.064, 8.851, 5.217], [6.016, 4.276, 10.907], [6.906, 7.596, 12.202], [1.253, 4.799, 7.678], [3.361, 6.139, 13.305], [6.324, 2.43, 22.072], [0.676, 9.031, 16.665], [7.788, 2.427, 23.464], [10.168, 6.966, 12.786], [1.865, 10.327, 15.826], [1.07, 5.93, 22.075], [1.071, 9.434, 22.072], [1.073, 2.433, 22.081], [9.046, 9.443, 21.874], [3.835, 7.684, 23.831], [10.183, 2.164, 14.666], [5.702, 4.177, 16.205], [3.022, 5.481, 14.718], [6.641, 4.175, 23.894], [3.798, 9.444, 21.875], [7.992, 8.082, 16.703], [2.491, 1.072, 19.908], [3.833, 4.182, 23.841], [5.211, 7.678, 22.365], [7.793, 5.927, 23.463], [7.673, 10.25, 19.463], [1.396, 7.682, 23.884], [9.049, 2.431, 21.882], [5.205, 0.68, 22.364], [4.195, 2.376, 19.76], [3.656, 5.801, 17.862], [0.075, 5.495, 15.842], [10.455, 0.683, 22.366], [0.972, 9.495, 18.643], [9.542, 9.53, 19.602], [2.6, 9.485, 19.915], [6.646, 7.678, 23.89], [10.033, 3.413, 16.162], [5.843, 9.361, 19.351], [7.793, 9.432, 23.46], [1.0, 2.438, 19.592], [10.235, 0.82, 20.256], [4.166, 2.36, 13.984], [2.543, 5.93, 23.46], [6.32, 9.429, 22.075], [2.542, 2.431, 23.469], [9.081, 4.182, 23.838], [0.028, 4.108, 20.311], [1.389, 0.68, 23.893], [5.329, 0.546, 15.888], [7.651, 0.796, 12.552], [2.617, 3.496, 19.152], [0.819, 5.696, 18.385], [9.08, 0.679, 23.839], [9.876, 7.646, 20.19], [7.958, 4.548, 19.383], [2.047, 5.48, 16.613], [6.638, 0.68, 23.89], [1.991, 7.61, 16.427], [3.831, 0.683, 23.837], [1.392, 4.184, 23.896], [10.458, 7.683, 22.362], [9.585, 5.781, 19.441], [9.41, 6.311, 14.474], [10.457, 4.179, 22.37], [5.733, 2.447, 18.418], [9.048, 5.933, 21.878], [9.085, 7.684, 23.831], [3.8, 5.928, 21.878], [2.542, 9.435, 23.459], [3.798, 2.435, 21.883], [5.205, 4.176, 22.369], [1.609, 3.489, 16.128], [6.322, 5.926, 22.079], [6.297, 2.295, 16.46], [5.479, 7.666, 20.198], [5.156, 0.6, 20.286], [5.961, 5.356, 18.379], [2.719, 5.708, 19.849], [7.005, 4.058, 12.161], [9.692, 8.104, 15.468], [8.737, 4.44, 14.542], [4.935, 4.225, 20.249], [8.124, 2.292, 19.458], [6.21, 8.566, 17.437], [8.59, 2.743, 13.198], [4.044, 9.08, 16.168], [3.954, 9.463, 18.482], [5.073, 6.252, 13.441], [5.452, 4.035, 14.032], [9.21, 9.382, 17.568], [5.557, 0.606, 13.673], [2.214, 7.676, 20.333], [10.378, 2.519, 18.028], [2.037, 1.734, 14.314], [8.153, 2.577, 16.972], [6.805, 2.345, 14.436]]}, "structure_after_r2SCAN": {"cell_angstrom": [10.5, 10.5, 29.0], "elements": "O O O O Si O Si O O O O O Si O O Si Si Si O Si Si O O O Si O Si O O Si O O O Si O O O O O Si Si O O Si O O O O O Si Si O O O O O O Si Si O Si O O O Si Si O O Si O O Si O Hf Hf O O O O O O O O O O O O Hf O O Hf Hf O O O Hf Hf O O Hf O Hf Hf O Hf Hf Hf Hf O O Hf O Hf O O O O O O O O O O Hf O O O O Hf Hf Hf Hf O O O O Hf O Hf O O Hf O O La Sm O O O O La O Sm La O O Sm O Sm O O La O O", "tags": "01001111001000010100011011110001001000001110110010001011111100011010110121211222221112211222122211121112112111222212111121112122211212222221211111111111111111111111", "positions_angstrom": [[7.958, 3.794, 7.465], [6.186, 8.496, 9.833], [5.118, 6.359, 5.165], [9.864, 5.05, 5.914], [2.9, 9.711, 9.421], [0.673, 2.81, 9.477], [3.012, 3.757, 11.12], [8.337, 6.442, 17.706], [9.252, 0.925, 7.616], [0.346, 1.408, 5.483], [6.433, 3.559, 9.53], [6.62, 9.999, 7.479], [1.799, 3.466, 8.427], [5.679, 4.941, 7.254], [5.818, 0.955, 5.306], [2.664, 9.015, 12.288], [1.825, 1.175, 6.161], [6.725, 7.165, 10.574], [1.164, 7.209, 6.372], [4.845, 2.131, 5.856], [5.746, 4.946, 5.621], [5.718, 5.896, 10.476], [3.34, 10.236, 13.062], [1.703, 10.051, 6.166], [0.941, 1.461, 10.398], [2.863, 7.631, 13.131], [6.213, 7.417, 13.555], [5.583, 8.762, 14.111], [5.318, 7.782, 7.494], [0.31, 5.913, 6.946], [3.46, 8.271, 5.82], [1.996, 2.575, 11.615], [8.858, 8.914, 8.645], [5.643, 9.071, 8.428], [3.134, 8.771, 10.746], [2.117, 8.838, 8.245], [7.311, 4.863, 5.156], [4.976, 3.59, 5.104], [1.847, 2.175, 7.449], [2.095, 8.552, 6.646], [9.369, 7.485, 9.198], [1.049, 9.152, 12.284], [8.171, 0.506, 10.006], [9.296, 1.217, 5.987], [7.302, 6.892, 14.684], [2.976, 3.91, 9.471], [4.357, 10.012, 8.746], [9.771, 6.56, 7.971], [8.142, 6.739, 9.948], [6.4, 3.652, 7.938], [5.002, 7.804, 5.894], [8.697, 2.614, 5.411], [0.1, 7.653, 10.238], [8.28, 0.032, 5.437], [0.157, 0.154, 9.579], [9.118, 9.194, 11.748], [4.623, 3.578, 11.422], [9.223, 10.48, 8.883], [8.826, 0.258, 11.476], [2.795, 5.18, 11.969], [6.719, 10.214, 5.842], [3.318, 1.574, 5.583], [5.481, 2.404, 7.367], [10.169, 1.318, 11.64], [10.372, 8.17, 11.763], [8.514, 4.124, 5.968], [2.386, 0.642, 10.035], [6.064, 8.851, 5.217], [5.983, 4.327, 10.863], [6.949, 7.55, 12.134], [1.253, 4.799, 7.678], [3.337, 6.117, 13.197], [6.348, 2.257, 21.93], [0.655, 8.89, 16.532], [7.813, 2.254, 23.323], [10.144, 6.85, 12.66], [1.83, 10.211, 15.736], [1.095, 5.757, 21.934], [1.095, 9.261, 21.93], [1.098, 2.26, 21.94], [9.071, 9.27, 21.733], [3.859, 7.511, 23.689], [10.167, 2.13, 14.579], [5.698, 4.079, 16.241], [3.116, 5.385, 14.6], [6.665, 4.002, 23.752], [3.822, 9.271, 21.734], [7.967, 7.944, 16.578], [2.48, 0.885, 19.848], [3.857, 4.009, 23.7], [5.235, 7.505, 22.224], [7.818, 5.754, 23.322], [7.672, 10.056, 19.321], [1.42, 7.51, 23.742], [9.073, 2.258, 21.741], [5.229, 0.507, 22.222], [4.198, 2.181, 19.614], [3.633, 5.682, 17.729], [0.152, 5.409, 15.569], [10.479, 0.51, 22.225], [0.967, 9.32, 18.516], [9.544, 9.35, 19.469], [2.584, 9.316, 19.788], [6.67, 7.505, 23.748], [10.01, 3.357, 16.068], [5.842, 9.188, 19.222], [7.818, 9.258, 23.319], [1.005, 2.258, 19.444], [10.233, 0.642, 20.104], [4.098, 2.346, 13.925], [2.567, 5.757, 23.319], [6.345, 9.256, 21.934], [2.566, 2.258, 23.328], [9.105, 4.009, 23.696], [0.164, 4.001, 20.165], [1.414, 0.507, 23.752], [5.304, 0.467, 15.786], [7.711, 0.726, 12.524], [2.638, 3.219, 18.864], [0.748, 5.536, 18.152], [9.104, 0.506, 23.698], [9.87, 7.466, 20.041], [7.982, 4.377, 19.277], [2.058, 5.375, 16.466], [6.662, 0.507, 23.748], [1.995, 7.503, 16.281], [3.856, 0.51, 23.696], [1.417, 4.011, 23.754], [10.482, 7.51, 22.221], [9.575, 5.617, 19.285], [9.372, 6.223, 14.35], [10.481, 4.006, 22.228], [5.781, 2.223, 18.329], [9.072, 5.76, 21.737], [9.11, 7.511, 23.69], [3.825, 5.755, 21.736], [2.566, 9.262, 23.318], [3.822, 2.262, 21.742], [5.23, 4.003, 22.228], [1.598, 3.394, 16.01], [6.346, 5.753, 21.937], [6.301, 2.182, 16.362], [5.531, 7.473, 20.052], [5.17, 0.419, 20.158], [5.95, 5.276, 18.332], [2.628, 5.469, 19.748], [6.991, 4.18, 12.1], [9.656, 7.986, 15.324], [8.622, 4.385, 14.592], [4.898, 4.04, 20.111], [8.099, 2.096, 19.307], [6.192, 8.404, 17.315], [8.593, 2.772, 13.058], [4.017, 8.995, 16.048], [3.953, 9.307, 18.372], [5.025, 6.285, 13.245], [5.405, 4.077, 14.032], [9.198, 9.222, 17.441], [5.522, 0.562, 13.505], [2.19, 7.52, 20.244], [10.37, 2.393, 17.903], [1.994, 1.654, 14.278], [8.162, 2.407, 16.848], [6.774, 2.308, 14.34]]}, "notes_on_the_results": {"known_limit": "Where our DFT code holds a lanthanide's 4f shell in the core, it uses pslibrary's PAW files with an added f projector. That projector was set by agreement with VASP, so a repeat in VASP isn't wholly independent. "}, "run_times": ["melt and quench of 2 cells with the learned potential PET-MAD, 64 runs (164 atoms): 2,513 to 6,662 s each on 4 vCPUs (AMD EPYC, Intel Xeon).", "r²SCAN relaxation in our DFT code, 128 runs (164 atoms): 166 to 1,082 s each on 16 vCPUs (AMD EPYC, Intel Xeon).", "HSE06 single point in our DFT code, 4 runs (164 atoms): 564 to 1,004 s each on 16 vCPUs (AMD EPYC, Intel Xeon)."]}